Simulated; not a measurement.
{"formula": "K2(OH)Br", "space_group": "P2_1/m", "property": "effective masses", "method": {"name": "r²SCAN without spin–orbit coupling or phonons, as the bare bands' conductivity masses, averaged over each edge's carriers at 300 K", "program": "The DFT code and BoltzTraP2 26.3.1", "known_error": "We have no test on bands as narrow as its holes', whose masses depend strongly on the functional, and whose real carriers often hop as small polarons, while in our tests the electrons' masses of 12 semiconductors were 8% off HSE06's."}, "notes": ["A carrier's mass is the harmonic mean over directions.", "The distance to the next band is the least at one k-point, among the states within 0.1 eV of the edge.", "A density-of-states mass gives the effective density of states at 300 K, and can lie under the conductivity mass where a band isn't parabolic.", "Values are capped at 50 mₑ. A heavier mass is only rough, and the interpolation's noise can make it far too light.", "The remaining notes are on the crystal's structure and ground state.", "The gap in r²SCAN is typically 20 to 30% too narrow, by our tests."], "values": {"electron_mass_mₑ": 0.44, "electron_masses_by_direction_mₑ": {"at 2° from the normal to the bc plane": 0.43, "across that direction": 0.44}, "electron_density_of_states_mass_mₑ": 0.43, "effective_density_of_conduction_states_at_300_K_per_cm3": 7.1e+18, "conduction_bottom_at": "Γ", "distance_to_the_next_conduction_band_eV": 1.83, "hole_mass_mₑ": 16, "hole_masses_by_direction_mₑ": {"along b": 7.6, "at 3° from c": 24, "at 3° from the normal to the bc plane": "over 50"}, "hole_density_of_states_mass_mₑ": 13, "effective_density_of_valence_states_at_300_K_per_cm3": 1.1e+21, "valence_top_at": "Γ", "distance_to_the_next_valence_band_eV": 0.0}, "structure": {"cell": {"a": 6.71, "b": 4.248, "c": 8.47, "beta": 108.15}, "sites": [["K", "2e", 0.205, 0.25, 0.3818], ["K", "2e", 0.2098, 0.25, 0.966], ["O", "2e", 0.8135, 0.25, 0.8281], ["H", "2e", 0.6622, 0.25, 0.7887], ["Br", "2e", 0.6784, 0.25, 0.3]], "relaxed_in": "r²SCAN", "starting_structure": "a calculated one from the Materials Project"}, "ground_state": {"method": "r²SCAN", "program": "dft", "energy_above_hull_meV_per_atom": 3, "magnetic_order": "none"}, "notes_on_the_results": {"notes": ["Holes, whose edge lies at Γ: 7.61 mₑ along b, 24.2 at 3° from c and 57 at 3° from the normal to the bc plane, with a harmonic mean of 15.8. Their density-of-states mass, with all bands and valleys, is 12.7 mₑ. At the edge's own wavevector, the next band lies 0.12 eV lower. Among the states within 0.1 eV of the edge, that vertical distance falls to zero."]}, "run_times": {"this_property": ["r²SCAN single point with band energies (10 atoms, 36 k-points, bands at 72 k-points): 15 s on 4 vCPUs (AMD EPYC).", "r²SCAN single point with band energies, 4 runs (10 atoms, 36 k-points): from 8 s (bands at 124 k-points) to 11 s (bands at 320 k-points) on 16 vCPUs (AMD EPYC), summing to 38 s.", "BoltzTraP2, band interpolation and Boltzmann transport (10 atoms, 5 bands, 416 irreducible k-points): 6 s on 4 vCPUs (AMD EPYC).", "Together these used 12 vCPU-minutes."]}}